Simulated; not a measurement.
{"step": "MoCpN(CO)2* → MoN(CO)2* + (Cp)*", "abbreviations": {"Cp": "cyclopentadienyl, C5H5"}, "face": "Mo(110)", "about": "Part of a network of reactions for the thermal atomic layer deposition of Mo on itself. The slab was cut from the crystal at rev-vdW-DF2's lattice (a = 3.149 Å), and is 6.7 Å thick, with its lowest 50% of atoms held. In rev-vdW-DF2's tests of this slab with Cl, CO and an adatom, a finer k-mesh than the energies' moved an energy of adsorption by up to 0.03 eV (1.5%), a wider cell (where the site was the same) by 0.02 eV (0.8%), and more held layers by 0.02 eV (0.9%), where the percentages are of those energies' mean size. ", "method": "Plane-wave PAW DFT in our DFT code. rev-vdW-DF2 made the structures and vibrations, from starts that learned potentials proposed, and r²SCAN+rVV10, optB88-vdW and RPBE are single points on those structures. optB88-vdW is close kin to rev-vdW-DF2, so their agreement shows little, and RPBE has no dispersion, so it binds large fragments too weakly. A star marks what is adsorbed. Each fragment is alone in its cell on a clean face, where a film that grows is crowded and rough. Energies are electronic, with no zero-point energy unless they say so. The slab is Mo100, with its lowest 50 atoms held, in a cell of 1.75 nm² by 25 Å, with a dipole correction. Its k-mesh is 2×2 shifted for structures and 3×3 for energies, which are extrapolated from a Gaussian smearing of 0.2 eV. Each energy had a search for lower electronic states. rev-vdW-DF2's also tested for a magnet, and the other methods have spin only where it found one. Wavenumbers are with the slab held still, so by the reduced mass the stretch of a bond to one of its atoms is too low, by up to about half where that atom is much the lighter. Reactants and products are each at their lowest found, and apart, from runs that aren't among those timed here. Atoms count as bonded within 1.22 times the sum of their covalent radii plus 0.1 Å, and hollows of different stacking aren't told apart.", "search": "The learned potential PET-MAD began 32 scans, and refined the lowest, which it also tried at 24 other places. Another learned potential climbed from 32 copies of the lowest tops. DFT tried 2 of the lowest paths, and a lower one may exist. Moves between sites and conformers are taken to be faster than the step. One calculator jumped between all these structures, which is the likely cause of any warning on its trajectory's energy.", "known_errors": ["Against 15 barriers of small molecules on Ru, Rh, Ir and NiAl, derived from measurements (three are those of functionals that match molecular beams, one of them RPBE), the mean absolute error was 0.41 eV (46% of the mean size) in rev-vdW-DF2, 0.50 (55%) in r²SCAN+rVV10, 0.35 (39%) in optB88-vdW and 0.16 (18%) in RPBE. On average rev-vdW-DF2 put the 7 from the gas 0.56 eV (77%) too low, the 5 splittings on the surface 0.29 eV (31%) too low and the 3 recombinations 0.28 eV (22%) too high. In rev-vdW-DF2, 29 differences between them of over 0.2 eV (0.87 on average) were 58% off, and 86% had the right sign. So rev-vdW-DF2 missed our pass mark (0.2 eV and 25%, with differences under 50% off and 85% right in sign). RPBE met it. Trends between faces are barely tested. No measured case had a halogen, a precursor or a large ligand, or was on Mo or a silicide.", "In all 26 whole reactions that were checked against tabulated enthalpies (of metal halides, carbonyls and RuO₄), all four methods put the way from the gaseous precursor to the film too far uphill, by a mean 1.6 to 1.9 eV a molecule (47% to 57% of the mean size). Their spread doesn't show this error, and how it's shared among the steps is unknown.", "A random 162 steps were searched again on PET-MAD alone, about three times as hard and from another seed. In rev-vdW-DF2 its top was over 0.1 eV lower (about 14% of a typical barrier) in 24, and that much higher in 11. Only 10 of the lower ones were converged saddles that lead to the products, and those were at most 0.5 eV lower.", "As a test of the program alone, VASP made r²SCAN+rVV10 single points on the same structures for 1099 steps of smaller fragments without spin. Its barriers differed from our DFT code's by a mean 0.004 eV (0.6% of their mean size), and by at most 0.03."], "outcome": "On the lowest proposed path DFT couldn't converge this step's saddle, so the barrier is only an estimate, which may be too high or too low. The top is no stationary point: DFT relaxed it with its reacting coordinates held where PET-MAD's path was highest, and with springs on any other bond within the adsorbate that was about to part. ", "reaction_energy_eV": {"rev-vdW-DF2": 0.7, "r²SCAN+rVV10": 0.69, "optB88-vdW": 0.79, "RPBE": 0.95, "range": "0.26 eV, 33% of their mean size (0.10 eV without RPBE)", "signs": "agree"}, "in_rev-vdW-DF2": {"apart": {"MoCpN(CO)2*": "Mo to 3 Mo; C to 3 Mo (×2); O to 2 Mo (×2); N to 3 Mo", "MoN(CO)2*": "Mo to 4 Mo; C to 3 Mo (×2); O to 1 Mo; N to 3 Mo", "(Cp)*": "C to 2 Mo (×4); C to 1 Mo"}, "at_the_top": {"bonds_to_the_slab_Å": {"Mo1–Mo(s)": [2.7, 2.76, 2.81], "C8–Mo(s)": [2.56], "C12–Mo(s)": [2.23, 2.27, 2.32], "O13–Mo(s)": [2.14, 2.31], "C14–Mo(s)": [2.12, 2.22, 2.36], "O15–Mo(s)": [2.17, 2.29], "N16–Mo(s)": [1.96, 2.11, 2.17]}, "own_bonds_Å": {"Mo1–C2": 2.5, "Mo1–C4": 2.62, "C2–C4": 1.43, "C4–C6": 1.42, "C6–C8": 1.41, "C2–C10": 1.45, "C8–C10": 1.44, "Mo1–C12": 2.03, "C12–O13": 1.36, "Mo1–C14": 2.02, "C14–O15": 1.36, "Mo1–N16": 1.92}, "bader_charge_e": -3.15, "bader_charges_e": {"Mo1": 1.26, "C2": -0.17, "C4": -0.14, "C6": -0.01, "C8": -0.17, "C10": -0.16, "C12": -0.28, "O13": -1.08, "C14": -0.25, "O15": -1.07, "N16": -1.27}, "work_function_eV": {"clean": 4.84, "with_it": 4.38}, "d_band_centre_of_the_bonded_atoms_when_clean_eV": -0.2, "largest_move_of_a_slab_atom_Å": 0.2, "wavenumbers_cm-1": "54i 59 84 123 146 150 179 199 212 229 250 292 317 338 352 366 422 425 458 499 562 574 583 695 704 745 747 766 806 834 838 967 977 1022 1045 1048 1058 1077 1212 1284 1326 1381 1397 2916 2956 3065 3080 3129"}}, "notes": ["Whatever has over nine atoms other than H is in a wider cell than the rest. Each energy is taken against its own cell's clean slab."], "run_times": ["a search for a fragment's poses with the learned potential PET-MAD (116 atoms): 1,211 s on 16 vCPUs (AMD EPYC).", "a search for a step's saddles with the learned potential PET-MAD (116 atoms): 3,735 s on 16 vCPUs (AMD EPYC).", "rev-vdW-DF2 search for a saddle and its ends in our DFT code, with the learned potential PET-MAD choosing the steps, 2 runs (116 atoms): 2,659 to 14,829 s each on 16 vCPUs (AMD EPYC).", "rev-vdW-DF2 relaxation of a slab in our DFT code (100 atoms): 112 s on 16 vCPUs (AMD EPYC).", "rev-vdW-DF2 single point on a slab in our DFT code, with a search for lower electronic states, 3 runs (100 to 116 atoms): 64 to 768 s each on 16 vCPUs (AMD EPYC).", "r²SCAN+rVV10 single point on a slab in our DFT code, with a search for lower electronic states, 2 runs (100 to 116 atoms): 253 to 578 s each on 16 vCPUs (AMD EPYC).", "optB88-vdW single point on a slab in our DFT code, with a search for lower electronic states, 2 runs (100 to 116 atoms): 78 to 160 s each on 16 vCPUs (AMD EPYC).", "RPBE single point on a slab in our DFT code, with a search for lower electronic states, 2 runs (100 to 116 atoms): 63 to 149 s each on 16 vCPUs (AMD EPYC).", "searches for saddles and their ends with a learned potential, and not DFT (116 atoms): 45 s on one shared H100.", "rev-vdW-DF2 force constants of an adsorbate by finite differences in our DFT code, 3 runs (116 atoms): 1,585 to 2,134 s each on 16 vCPUs (AMD EPYC)."]}